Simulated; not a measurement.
{"subject": "InGaZnO₄ with Tl on 25% of the Ga sites (3.1×10²¹ cm⁻³)", "series": ["Dopants on 25% of the Ga sites of InGaZnO₄ (3.1×10²¹ cm⁻³)", "Tl on Ga in InGaZnO₄"], "host": {"name": "InGaZnO₄", "space_group": "R3m", "conventional_vectors_ang": {"a": [-1.655, 2.867, 0.0], "b": [3.311, 0.0, 0.0], "c": [0.0, 0.0, -25.765]}, "about": "Its lattice was relaxed beforehand in our DFT code, with r²SCAN. It's a crystal with its Ga and Zn in separate layers. Real IGZO has those mixed, and in transistors is mostly amorphous.", "conduction_edge_at": "Γ", "valence_edge_at": "0.33 of the way from Γ to Z"}, "cell": {"about": "One neutral dopant in a periodic cell with the undoped lattice, so the dopants form an ordered array, all of them substitutional, with no pairs, clusters or compensating defects. It doesn't show whether so much can be dissolved, or how much of it would be active in a real sample. In particular, one neutral dopant can't form a negative DX centre by taking another's electron.", "formula": "Zn4In4Ga3O16Tl", "nearest_dopants_apart_ang": 6.6, "vectors_ang": [[-3.311, 5.734, 0.0], [6.621, 0.0, 0.0], [0.0, -3.823, -8.588]]}, "structure": {"method": "r²SCAN in VASP 6.6.1 (our patched build), on a k-mesh of 4×4×4, shifted off Γ, with our own optimiser. PBEsol first relaxed 6 starts with no symmetry in a cell of 63 atoms: the dopant on its site, with its neighbours moved out or in, with a bond broken in either of two ways, and shaken. r²SCAN then relaxed the lowest few there, each with the symmetry that it nearly had, and the best once more with no symmetry and a bond stretched. The lowest, and up to three others that might be lower at this concentration, were then relaxed in this cell. A form with less symmetry is taken only if it's lower by about 0.03 eV. In r²SCAN, a dopant whose valence differs from the replaced atom's began with a moment, and unless one is given lost it, or was lower without it. A hybrid's own relaxation, which wasn't run, might trap a carrier that this leaves free.", "site": "Ga site, beside 5 O", "point_group": "3m", "keeps_the_site's_symmetry": true, "dopant's_move_ang": 0.06, "bonds_ang": ["O 2.100", "O 2.100", "O 2.100", "O 2.134", "O 2.159"], "the_replaced_atom's_bonds_ang": ["O 1.911", "O 1.911", "O 1.911", "O 1.954", "O 1.971"], "atoms_near_the_dopant_ang": ["Tl 0.000 0.000 0.000", "O -1.819 1.050 0.026", "O 1.819 1.050 0.026", "O 0.000 -2.100 0.026", "O 0.000 0.000 2.134", "O 0.000 0.000 -2.159", "Zn -1.708 0.986 -2.502", "Zn 1.708 0.986 -2.502", "Zn 0.000 -1.972 -2.502"]}, "lattice_strain": {"method": "r²SCAN in VASP 6.6.1 (our patched build): the doped cell's stress, less the undoped cell's and corrected for the plane waves' cutoff and the forces left on its atoms, over the host's stiffness. This is the strain that would free the cell, to first order, averaged over the dopant's orientations. It includes the free carriers' own effect. The bands below are at the undoped lattice, and the gap's further change is the undoped host's under this strain, in r²SCAN.", "known_error": "Against measured lattices, for 17 dopants in Si, Ge, diamond, GaAs, GaSb and two oxides, the median error in the strain over the dopants' density was 0.25 Å³, or 9%, with every sign right, which passed our check. In those oxides, Nb's in SrTiO₃ was 1% too large, and Sn's in In₂O₃ 37% too small. It has no layered host.", "mean_linear_strain_percent": 1.322, "by_axis_percent": {"across c": 1.72, "along c": 0.525}, "linear_strain_over_the_dopants'_density_ang3": 4.31, "gap's_further_change_eV": -0.133}, "bands": {"method": "Each method is a self-consistent run in VASP 6.6.1 (our patched build) on the structure above, with a Gaussian smearing of 0.08 eV and no spin–orbit coupling. Our own script unfolds its orbitals by projecting them on the host's Bloch states. A doped cell's band edge is where most of the weight of the host's edge state has gone, so the dopant's own states may lie in the gap beyond it. Where the dopant splits degenerate states, an edge or valley is the mean of those that fold onto one k-point of the cell. Changes are from the same cell with no dopant, and an edge's own shift is against the mean potential at the cores of the host's atoms beyond the dopant's neighbours. A share on an atom is that of the weight within all the atoms' spheres. Carriers count as free where over half of their orbital (or 35%, if that gives a whole number of them) lies on the host's few states nearest the edge, or nearly all on its nearest dozen, and the edge itself holds some. Two filled orbitals that share one such state evenly count as one. The plane waves reach 430 eV, with the PAW files Ga_d_GW, In_d_GW, O_GW, Tl_d_GW and Zn_GW. The array folds host states near the conduction edge onto each other, and the dopant's self-consistent potential mixes them. The scattering potential is the root-mean-square matrix element between those that first become nearly level, about 2.69 eV from the edge and 1.12 Å⁻¹ apart, times the cell's volume. Where a second band is nearly level at the same wavevector, the mean includes the element with it too, which may be zero by symmetry. In the Born approximation the rate of scattering between them goes as its square. It isn't a mobility, and says nothing of scattering between other states. It's left out where the dopant mixes them strongly with further levels. Levels are from the doped cell's valence edge, and their ranges are over the k-points that were run. The dopant's own are the states with over a quarter of their weight on it, within the energies that were looked at.", "known_error": "For 11 isovalent dopants in tetrahedral hosts and In₂O₃, HSE06's change of gap, with the lattice free, always had the measured sign, and a median error of 0.02 eV, or 18% (15 to 34% in the meta-GGAs). It missed our check on the differences between one host's dopants. In our tests on F in ZnO and Al in Si, a cutoff of 620 eV with finer grids moved the meta-GGAs' change of gap, Fermi level and mass by at most 1%. For Al in 54 atoms of Si, a finer k-mesh moved HSE06's by 3%, 1% and under 1%. The array's shape matters. For 147 dopants in two shapes of cell, scaled to one concentration, r²SCAN's change of gap differed by a median of 0.012 eV (28% of it), and for one in ten by over 0.04 eV, or more than its own size. ", "HSE06, a screened hybrid": {"k_mesh": "3×3×3, through Γ", "spin": "It was run without spin.", "outcome": "It gives no free carriers.", "undoped_gap_eV": 2.996, "gap_change_eV": -0.366, "conduction_edge": {"shift_eV": -0.341, "weight_kept_percent": 96, "on_the_dopant_percent": 14.0}, "valence_edge": {"shift_eV": 0.026, "weight_kept_percent": 93, "on_the_dopant_percent": 0.3}, "gap_between_the_cell's_filled_and_empty_bands_at_the_k_points_run_eV": 2.629, "conduction_band_at_the_level_that_one_electron_for_each_dopant_would_reach": {"slope_over_the_undoped_band's": 0.9, "at_each_pair_of_k_points": [0.9, 0.9], "with_only_the_seven_nearest_put_down_to_the_array": 0.9, "with_the_array's_own_slowing": 0.75, "weight_kept_percent": 74, "on_the_dopant_percent": 25.0, "mostly_in_its_shell": "s", "on_the_replaced_atom_when_undoped_percent": 4.3}, "scattering_potential_for_electrons_eV_ang3": 130.0}, "r²SCAN, a meta-GGA": {"k_mesh": "6×6×6, shifted off Γ", "spin": "It was run without spin.", "outcome": "It gives no free carriers.", "undoped_gap_eV": 1.748, "gap_change_eV": -0.356, "conduction_edge": {"shift_eV": -0.325, "weight_kept_percent": 95, "on_the_dopant_percent": 14.0}, "valence_edge": {"shift_eV": 0.031, "weight_kept_percent": 94, "on_the_dopant_percent": 0.3}, "gap_between_the_cell's_filled_and_empty_bands_at_the_k_points_run_eV": 1.391, "conduction_band_at_the_level_that_one_electron_for_each_dopant_would_reach": {"slope_over_the_undoped_band's": 0.89, "at_each_pair_of_k_points": [0.89, 0.89], "with_only_the_seven_nearest_put_down_to_the_array": 0.88, "with_the_array's_own_slowing": 0.72, "weight_kept_percent": 71, "on_the_dopant_percent": 25.0, "mostly_in_its_shell": "s", "on_the_replaced_atom_when_undoped_percent": 4.3}}, "TASK, a meta-GGA made for band gaps": {"k_mesh": "6×6×6, shifted off Γ", "spin": "It was run without spin.", "outcome": "It gives no free carriers.", "undoped_gap_eV": 2.669, "gap_change_eV": -0.55, "conduction_edge": {"shift_eV": -0.517, "weight_kept_percent": 91, "on_the_dopant_percent": 20.0, "split_between": [{"shift_eV": -0.517, "weight_percent": 91}, {"shift_eV": 2.094, "weight_percent": 7}]}, "valence_edge": {"shift_eV": 0.033, "weight_kept_percent": 94, "on_the_dopant_percent": 0.3}, "gap_between_the_cell's_filled_and_empty_bands_at_the_k_points_run_eV": 2.118, "conduction_band_at_the_level_that_one_electron_for_each_dopant_would_reach": {"slope_over_the_undoped_band's": 0.83, "at_each_pair_of_k_points": [0.83, 0.83], "with_only_the_seven_nearest_put_down_to_the_array": 0.83, "with_the_array's_own_slowing": 0.57, "weight_kept_percent": 56, "on_the_dopant_percent": 34.0, "mostly_in_its_shell": "s", "on_the_replaced_atom_when_undoped_percent": 4.8}, "dopant's_own_levels": [{"shell": "s", "lies": "in the conduction band", "mean_eV": 3.7, "range_eV": [3.01, 4.04], "filled_percent": 0, "on_the_dopant_percent": 36}], "energies_looked_at_eV": [-1.2, 5.6]}, "LAK, a meta-GGA made for gaps and bonding": {"k_mesh": "6×6×6, shifted off Γ", "spin": "It was run without spin.", "outcome": "It gives no free carriers.", "undoped_gap_eV": 1.981, "gap_change_eV": -0.376, "conduction_edge": {"shift_eV": -0.347, "weight_kept_percent": 95, "on_the_dopant_percent": 15.0}, "valence_edge": {"shift_eV": 0.029, "weight_kept_percent": 94, "on_the_dopant_percent": 0.3}, "gap_between_the_cell's_filled_and_empty_bands_at_the_k_points_run_eV": 1.604, "conduction_band_at_the_level_that_one_electron_for_each_dopant_would_reach": {"slope_over_the_undoped_band's": 0.88, "at_each_pair_of_k_points": [0.88, 0.88], "with_only_the_seven_nearest_put_down_to_the_array": 0.87, "with_the_array's_own_slowing": 0.7, "weight_kept_percent": 69, "on_the_dopant_percent": 27.0, "mostly_in_its_shell": "s", "on_the_replaced_atom_when_undoped_percent": 4.5}}, "agreement": "The methods agree on the number of free carriers. At the undoped lattice the gap narrows in HSE06, r²SCAN, TASK and LAK."}, "run_times": ["PBEsol relaxation of a doped cell in VASP, 6 runs (63 atoms): 234 to 640 s each on 8 vCPUs (AMD EPYC).", "r²SCAN relaxation of a doped cell in VASP, 2 runs (63 atoms): 2,958 to 3,696 s each on 32 vCPUs (AMD EPYC, Intel Xeon).", "r²SCAN relaxation of a doped cell in VASP (28 atoms): 1,377 s on 8 vCPUs (AMD EPYC).", "r²SCAN stress of the doped cell in VASP (28 atoms): 629 s on 16 vCPUs (Intel Xeon).", "r²SCAN stress of the undoped cell in VASP (28 atoms): 1,023 s on 16 vCPUs (AMD EPYC).", "r²SCAN bands of the doped cell in VASP (28 atoms): 870 s on 16 vCPUs (AMD EPYC).", "r²SCAN bands of the undoped cell in VASP (28 atoms): 681 s on 16 vCPUs (AMD EPYC).", "TASK bands of the doped cell in VASP (28 atoms): 1,129 s on 16 vCPUs (AMD EPYC).", "TASK bands of the undoped cell in VASP (28 atoms): 800 s on 16 vCPUs (Intel Xeon).", "LAK bands of the doped cell in VASP (28 atoms): 671 s on 16 vCPUs (Intel Xeon).", "LAK bands of the undoped cell in VASP (28 atoms): 643 s on 16 vCPUs (AMD EPYC).", "HSE06 bands of the doped cell in VASP (28 atoms): 2,542 s on 32 vCPUs (AMD EPYC).", "HSE06 bands of the undoped cell in VASP (28 atoms): 2,366 s on 32 vCPUs (AMD EPYC)."]}